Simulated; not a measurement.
{"series": "Guests making the same hops into vacancies of amorphous Ti₄₂Si₈N₅₀, in which only the guest changes", "guest": "Y", "host": "amorphous Ti₄₂Si₈N₅₀", "what": "One Y atom on a site of Ti, hopping into a vacancy of that site's element beside it. A real glass needn't diffuse by vacancies, which can close up, above all when it's warm.", "method": "Plane-wave PAW DFT in our DFT code, in neutral cells at the host's own lattice, with a Gaussian smearing of 0.1 eV and no vibrational terms. r²SCAN relaxed the atoms to about 0.025 eV/Å, and ran climbing-image elastic bands to 0.06, at the one k-point (¼, ¼, ¼) and without the program's default test that a top has only one unstable direction. Its energies are single points with a search for lower electronic states, on a shifted 2×2×2 mesh, with a smooth cutoff centred on 510 eV, and are extrapolated to no smearing. PBEsol and RPBE have the same structures, scaled to the host's volume in that functional, with no relaxation or search of their own, so a very low barrier can come out negative. They start from r²SCAN's state, or for a foreign guest from V to Ni afresh, with a moment on it.", "search": "The learned potential PET-MAD-S 1.6 tried 24 random vacancies, each with up to three of its nearest like atoms. 20 stayed open at both ends of a hop with a barrier, and each took its easiest such hop. r²SCAN ran 12 of them for the host's own atom, and these are among those that it confirmed. So they aren't a fair sample of all its sites, and probably favour that atom over a guest. A guest starts from that atom's band. The potential also relaxed three bowed paths for it, and r²SCAN ran the lowest that went another way, if that was about as low. Other neighbours' hops, and the vacancy's way back round the guest, weren't tried.", "definitions": "The substitution energy is that of exchanging a host atom for the guest, with both elements as reservoirs. It and the binding count from any lower state to which the host relaxed once its atom was put back (host_settled_by_eV). A vacancy's formation energy is against its own element too. The binding is positive where the guest makes the vacancy cheaper to form. The barrier is the path's top over its start. The activation over the host's own atom is the guest's barrier, less that atom's on the same hop and less the binding. An element's reference is its crystal, relaxed in each functional: hexagonal close-packed Y (μB an atom: 0.7 in r²SCAN, though the real metal is no magnet); hexagonal close-packed Ti. A rate is (kT/h) exp(−barrier/kT), with that prefactor assumed, for a guest that is already at the start. It ignores the hop back, and so is no rate of diffusion. Neighbours lie within 0.45 Å of the sum of the two covalent radii. Charges and volumes are Bader's, and are null where the program warned of unstable basins at or beside the guest, and for Be, whose charges proved erratic. Moments are Hirshfeld's, and in a host that is otherwise no magnet a small one on the cell alone may be an artefact. atoms_near lists those within 3.6 Å of the guest, by their x, y and z from it in Å. band is at the one k-point, and gives each image's distance of the guest from its start in Å, and its energy in eV. Of the other bands, an unfinished one was usually stopped as too high, so its top is no saddle, and one to no well ends under 0.05 eV below its top. band's_warnings are the program's own codes. estimated_change_at_a_relaxed_volume_eV comes from the pressures and the bulk modulus, and isn't included in any value.", "lab_check": "This sort of host hasn't been checked. In metallic glasses, changes between guests in the main method's mean activation over the host's own atom missed those in measured activation energies of diffusion by 105% of their size.", "known_errors": "Sites differ, and one guest's barriers in one host scatter by a median 60% of their mean. A missed path leaves a barrier too high. Twice as many bowed paths from another seed moved 48 barriers by a mean of 0.000 eV (0.0% of their mean size). Going from the one k-point to the mesh moved 1309 barriers of voids and vacancies by a mean of 0.05 eV (5% of their mean size), and a 3×3×3 mesh then moved 16 voids' barriers by a mean of 0.02 eV (1% of their mean size). VASP's r²SCAN, on the same structures, differed from 23 barriers by a mean of 0.005 eV (0.5% of their mean size). The test of a top's order left 13 voids' barriers unchanged, 12 of them in metallic glasses. Three more, in trial cells of nitrides, gave no comparison, as the repeat found a lower start. No larger cell was tried.", "the_host": {"cells": "3 periodic cells with no surface, chosen from four or five for a low energy and no strong Bragg peak, though so small a cell can be partly ordered or demixed. Learned potentials quenched them from the melt (NEP89, under 1 GPa, at about 100 and 400 K/ps; PET-MAD-S 1.6 at about 200 K/ps), with springs to keep hot anions from pairing. The learned PET-MAD-S 1.6 annealed each briefly and kept whichever of 560 or more local disturbances, swaps of unlike atoms among them, lowered it, and r²SCAN relaxed it to about zero stress. Such a glass can still settle further, and a deposited film can be more porous, less pure or crystalline.", "atoms_in_a_cell": {"N": 60, "Si": 10, "Ti": 50}, "in_r²SCAN_without_spin": {"density_g_cm3": 4.37, "one_cell's_rough_bulk_modulus_GPa": 180, "states_at_the_Fermi_level_per_eV_and_atom": 0.34, "mean_Bader_charges_e": {"N": -1.82, "Si": 1.97, "Ti": 1.79}}}, "over_the_hops": {"on_Ti_sites": {"substitution_energy_eV": {"count": 4, "mean": {"r²SCAN": 0.27, "PBEsol": 0.3, "RPBE": 0.31}, "r²SCAN's_range": [-0.34, 1.51], "r²SCAN's_standard_error": 0.42, "methods'_agreement_beyond_0.05_eV": {"on_each_member's_sign": {"agree": 2, "disagree": 0, "too_close_to_tell": 2}, "on_each_pair's_order": {"agree": 6, "disagree": 0}}}, "binding_to_the_vacancy_eV": {"count": 3, "mean": {"r²SCAN": 0.26, "PBEsol": 0.22, "RPBE": 0.24}, "r²SCAN's_range": [-0.11, 0.61], "r²SCAN's_standard_error": 0.21, "methods'_agreement_beyond_0.05_eV": {"on_each_member's_sign": {"agree": 2, "disagree": 0, "too_close_to_tell": 1}, "on_each_pair's_order": {"agree": 2, "disagree": 1}}}, "barrier_eV": {"count": 4, "mean": {"r²SCAN": 0.44, "PBEsol": 0.42, "RPBE": 0.39}, "r²SCAN's_range": [0.1, 0.9], "r²SCAN's_standard_error": 0.19, "methods'_agreement_beyond_0.05_eV": {"on_each_member's_sign": {"agree": 3, "disagree": 0, "too_close_to_tell": 1}, "on_each_pair's_order": {"agree": 6, "disagree": 0}}}, "activation_over_the_host's_own_atom_eV": {"count": 3, "mean": {"r²SCAN": -0.74, "PBEsol": -0.74, "RPBE": -0.7}, "r²SCAN's_range": [-1.1, -0.45], "r²SCAN's_standard_error": 0.19, "methods'_agreement_beyond_0.05_eV": {"on_each_member's_sign": {"agree": 3, "disagree": 0}, "on_each_pair's_order": {"agree": 3, "disagree": 0}}}}}, "hops": [{"hop": 1, "cell": 1, "between_sites_of": "Ti", "barrier_eV": {"r²SCAN": 0.56, "PBEsol": 0.62, "RPBE": 0.52}, "end_over_start_eV": {"r²SCAN": -0.16, "PBEsol": -0.08, "RPBE": -0.22}, "substitution_energy_eV": {"r²SCAN": 0.03, "PBEsol": 0.2, "RPBE": 0.08}, "binding_to_the_vacancy_eV": {"r²SCAN": 0.27, "PBEsol": 0.46, "RPBE": 0.26}, "activation_over_the_host's_own_atom_eV": {"r²SCAN": -1.1, "PBEsol": -1.25, "RPBE": -0.99}, "barrier_of_the_host's_own_atom_eV": {"r²SCAN": 1.4, "PBEsol": 1.41, "RPBE": 1.25}, "vacancy's_formation_energy_with_no_guest_eV": {"r²SCAN": 3.11, "PBEsol": 3.57, "RPBE": 2.77}, "log10_of_the_hop's_rate_per_s": {"100 °C": {"r²SCAN": 5.3, "PBEsol": 4.5, "RPBE": 5.9, "spread": 1.4}, "400 °C": {"r²SCAN": 8.9, "PBEsol": 8.5, "RPBE": 9.3, "spread": 0.8}}, "in_r²SCAN": {"with_no_vacancy": {"distance_from_the_site_Å": 0.3, "neighbours": {"N": {"count": 6, "shortest_Å": 2.2, "mean_Å": 2.38}, "Si": {"count": 2, "shortest_Å": 2.91, "mean_Å": 2.96}, "Ti": {"count": 11, "shortest_Å": 2.92, "mean_Å": 3.37}}, "charge_e": 1.91, "volume_Å³": 12.5, "moment_μB": 0.0, "cell's_moment_μB": 0.5}, "at_the_start": {"neighbours": {"N": {"count": 7, "shortest_Å": 2.2, "mean_Å": 2.53}, "Si": {"count": 2, "shortest_Å": 2.97, "mean_Å": 3.04}, "Ti": {"count": 10, "shortest_Å": 3.09, "mean_Å": 3.43}}, "charge_e": 2.0, "volume_Å³": 13.1, "moment_μB": 0.0, "cell's_moment_μB": 1.0, "atoms_near": "N -1.27 -1.69 0.62; N -0.48 0.23 -2.15; N 0.75 1.60 1.47; N 2.05 -1.06 0.09; N -1.07 2.61 -0.19; N 1.94 1.76 -1.12; Si -0.79 2.43 1.51; N -2.03 1.24 1.80; Ti 0.40 1.89 -2.41; Si 1.92 2.41 0.49; Ti -0.89 -0.12 3.00; Ti 2.88 0.06 -1.41; Ti -2.98 -1.45 -0.17; Ti 1.71 -2.73 -0.98; Ti 0.02 -1.39 -3.12; N 1.95 -1.33 -2.54; N -3.39 0.36 -0.91"}, "at_the_top": {"neighbours": {"N": {"count": 5, "shortest_Å": 2.12, "mean_Å": 2.43}, "Si": {"count": 2, "shortest_Å": 3.32, "mean_Å": 3.32}, "Ti": {"count": 10, "shortest_Å": 2.96, "mean_Å": 3.47}}, "charge_e": 2.01, "volume_Å³": 13.9, "moment_μB": 0.0}, "moving_most_across_the_top": "the guest", "at_the_end": {"neighbours": {"N": {"count": 5, "shortest_Å": 2.18, "mean_Å": 2.32}, "Si": {"count": 1, "shortest_Å": 3.34, "mean_Å": 3.34}, "Ti": {"count": 10, "shortest_Å": 2.91, "mean_Å": 3.34}}, "charge_e": 1.96, "volume_Å³": 13.2, "moment_μB": 0.0, "cell's_moment_μB": 0.7}, "jump_Å": 1.97, "neighbours_left_behind": 11, "other_atoms_that_moved_over_1_Å": [], "band": [[0.0, 0.0], [0.0, 0.11], [0.1, 0.04], [0.4, 0.25], [1.0, 0.61], [1.7, 0.09], [2.0, -0.11]], "moved_with_spin": false, "rise_in_the_cell's_pressure_from_start_to_top_GPa": 0.11, "estimated_change_at_a_relaxed_volume_eV": {"barrier": 0.0}}}, {"hop": 2, "cell": 1, "between_sites_of": "Ti", "no_binding": "Beside the vacancy the guest led to an arrangement that is lower for the host's own atom too, and that gain would count as binding.", "doubts": ["Some of these results are doubtful; see the notes after them."], "barrier_eV": {"r²SCAN": 0.18, "PBEsol": 0.21, "RPBE": 0.21}, "substitution_energy_eV": {"r²SCAN": 1.51, "PBEsol": 1.53, "RPBE": 1.47}, "barrier_of_the_host's_own_atom_eV": {"r²SCAN": 1.17, "PBEsol": 1.16, "RPBE": 1.02}, "log10_of_the_hop's_rate_per_s": {"100 °C": {"r²SCAN": 10.4, "PBEsol": 10.1, "RPBE": 10.1, "spread": 0.3}, "400 °C": {"r²SCAN": 11.8, "PBEsol": 11.6, "RPBE": 11.6, "spread": 0.2}}, "in_r²SCAN": {"with_no_vacancy": {"distance_from_the_site_Å": 0.4, "neighbours": {"N": {"count": 6, "shortest_Å": 2.18, "mean_Å": 2.36}, "Si": {"count": 1, "shortest_Å": 2.77, "mean_Å": 2.77}, "Ti": {"count": 11, "shortest_Å": 2.6, "mean_Å": 3.29}}, "charge_e": 1.73, "volume_Å³": 12.3, "moment_μB": 0.0}, "at_the_start": {"neighbours": {"N": {"count": 6, "shortest_Å": 2.09, "mean_Å": 2.41}, "Si": {"count": 1, "shortest_Å": 2.8, "mean_Å": 2.8}, "Ti": {"count": 10, "shortest_Å": 2.63, "mean_Å": 3.3}}, "charge_e": 1.81, "volume_Å³": 12.9, "moment_μB": 0.0, "atoms_near": "N -0.62 0.86 -1.80; N -0.31 -2.20 -0.23; N -1.79 0.97 0.92; N 2.26 0.15 0.69; Ti 1.53 -1.73 1.27; N -0.18 -1.50 2.29; Si 2.47 0.87 -0.99; N 0.31 2.77 0.37; Ti -1.54 2.28 -0.74; Ti -1.88 -0.51 2.37; Ti -0.75 2.32 2.04; Ti 2.07 2.18 1.41; Ti -1.90 -2.42 -1.33; Ti 0.61 1.20 -3.18; Ti -2.06 0.20 -2.83"}, "at_the_top": {"neighbours": {"N": {"count": 5, "shortest_Å": 2.04, "mean_Å": 2.43}, "Si": {"count": 1, "shortest_Å": 2.74, "mean_Å": 2.74}, "Ti": {"count": 11, "shortest_Å": 2.75, "mean_Å": 3.45}}, "charge_e": 1.85, "volume_Å³": 13.7, "moment_μB": 0.0}, "moving_most_across_the_top": "the guest", "jump_Å": 2.13, "neighbours_left_behind": 9, "other_atoms_that_moved_over_1_Å": [], "band": [[0.0, 0.0], [0.4, 0.08], [1.0, 0.23], [1.8, -0.56], [2.0, -1.17], [2.0, -1.17], [2.0, -1.18], [2.0, -1.23], [2.1, -0.99], [2.1, -0.8]], "band's_warnings": ["neb_end_point"], "moved_with_spin": false, "rise_in_the_cell's_pressure_from_start_to_top_GPa": -0.29, "estimated_change_at_a_relaxed_volume_eV": {"barrier": 0.02}}, "notes_on_the_results": {"doubts": ["Between its ends the band dips 0.4 eV below both, so the barrier isn't that of leaving the lowest state on the way.", "At the start, a host atom lies over 1 Å from its place in the hop of the host's own atom."]}}, {"hop": 3, "cell": 2, "between_sites_of": "Ti", "doubts": ["Some of these results are doubtful; see the notes after them."], "barrier_eV": {"r²SCAN": 0.1, "PBEsol": 0.02, "RPBE": 0.11}, "end_over_start_eV": {"r²SCAN": -0.67, "PBEsol": -0.61, "RPBE": -0.69}, "substitution_energy_eV": {"r²SCAN": -0.14, "PBEsol": -0.19, "RPBE": 0.0}, "binding_to_the_vacancy_eV": {"r²SCAN": -0.11, "PBEsol": -0.11, "RPBE": -0.01}, "activation_over_the_host's_own_atom_eV": {"r²SCAN": -0.66, "PBEsol": -0.76, "RPBE": -0.7}, "barrier_of_the_host's_own_atom_eV": {"r²SCAN": 0.87, "PBEsol": 0.89, "RPBE": 0.82}, "vacancy's_formation_energy_with_no_guest_eV": {"r²SCAN": 3.94, "PBEsol": 4.28, "RPBE": 3.41}, "log10_of_the_hop's_rate_per_s": {"100 °C": {"r²SCAN": 11.5, "PBEsol": 12.6, "RPBE": 11.4, "spread": 1.2}, "400 °C": {"r²SCAN": 12.4, "PBEsol": 13.0, "RPBE": 12.3, "spread": 0.7}}, "in_r²SCAN": {"with_no_vacancy": {"distance_from_the_site_Å": 0.5, "neighbours": {"N": {"count": 8, "shortest_Å": 2.27, "mean_Å": 2.51}, "Ti": {"count": 11, "shortest_Å": 2.83, "mean_Å": 3.26}}, "charge_e": 1.97, "volume_Å³": 12.6, "moment_μB": 0.0, "cell's_moment_μB": 0.8}, "at_the_start": {"neighbours": {"N": {"count": 6, "shortest_Å": 2.19, "mean_Å": 2.43}, "Ti": {"count": 11, "shortest_Å": 2.95, "mean_Å": 3.39}}, "charge_e": 2.0, "volume_Å³": 13.6, "moment_μB": 0.0, "atoms_near": "N 0.78 -0.51 1.98; N -2.04 -0.75 -0.61; N -0.89 1.51 1.65; N 0.54 -1.58 -1.79; N 1.83 1.59 0.36; N -0.07 2.60 -1.13; Ti 0.34 2.82 0.79; Ti 2.44 0.13 1.74; Ti 2.75 0.81 -1.18; Ti -1.13 -1.27 -2.59; N 3.11 -0.80 0.01; Ti -0.66 0.24 3.19; N -0.75 -3.27 0.50; Ti -2.85 1.13 1.52; N -1.68 0.62 -2.97; Ti -2.44 -2.52 -0.31; Ti -3.15 0.53 -1.50; Ti 2.45 -1.96 -1.77"}, "at_the_top": {"neighbours": {"N": {"count": 7, "shortest_Å": 2.16, "mean_Å": 2.55}, "Ti": {"count": 10, "shortest_Å": 3.02, "mean_Å": 3.38}}, "charge_e": 2.04, "volume_Å³": 14.0, "moment_μB": 0.0, "cell's_moment_μB": 0.7}, "moving_most_across_the_top": "the guest", "at_the_end": {"neighbours": {"N": {"count": 6, "shortest_Å": 2.18, "mean_Å": 2.37}, "Si": {"count": 1, "shortest_Å": 3.36, "mean_Å": 3.36}, "Ti": {"count": 11, "shortest_Å": 3.04, "mean_Å": 3.47}}, "charge_e": 2.04, "volume_Å³": 13.2, "moment_μB": 0.0, "cell's_moment_μB": 0.6}, "jump_Å": 2.27, "neighbours_left_behind": 8, "other_atoms_that_moved_over_1_Å": [], "band": [[0.0, 0.0], [0.3, 0.03], [0.7, 0.12], [0.8, 0.14], [1.1, 0.12], [1.4, 0.02], [1.8, -0.24], [2.1, -0.53], [2.3, -0.6]], "moved_with_spin": false, "rise_in_the_cell's_pressure_from_start_to_top_GPa": -0.22, "estimated_change_at_a_relaxed_volume_eV": {"barrier": 0.01}}, "notes_on_the_results": {"doubts": ["At the start, a host atom lies over 1 Å from its place in the hop of the host's own atom."]}}, {"hop": 4, "cell": 3, "between_sites_of": "Ti", "doubts": ["Some of these results are doubtful; see the notes after them."], "barrier_eV": {"r²SCAN": 0.9, "PBEsol": 0.81, "RPBE": 0.73}, "end_over_start_eV": {"r²SCAN": -0.41, "PBEsol": -0.6, "RPBE": -0.42}, "substitution_energy_eV": {"r²SCAN": -0.34, "PBEsol": -0.33, "RPBE": -0.32}, "binding_to_the_vacancy_eV": {"r²SCAN": 0.61, "PBEsol": 0.32, "RPBE": 0.49}, "activation_over_the_host's_own_atom_eV": {"r²SCAN": -0.45, "PBEsol": -0.2, "RPBE": -0.43}, "barrier_of_the_host's_own_atom_eV": {"r²SCAN": 0.74, "PBEsol": 0.69, "RPBE": 0.67}, "vacancy's_formation_energy_with_no_guest_eV": {"r²SCAN": 3.92, "PBEsol": 4.15, "RPBE": 3.42}, "log10_of_the_hop's_rate_per_s": {"100 °C": {"r²SCAN": 0.7, "PBEsol": 1.9, "RPBE": 3.0, "spread": 2.3}, "400 °C": {"r²SCAN": 6.4, "PBEsol": 7.1, "RPBE": 7.7, "spread": 1.3}}, "in_r²SCAN": {"with_no_vacancy": {"distance_from_the_site_Å": 0.3, "neighbours": {"N": {"count": 5, "shortest_Å": 2.23, "mean_Å": 2.5}, "Si": {"count": 3, "shortest_Å": 2.85, "mean_Å": 3.08}, "Ti": {"count": 9, "shortest_Å": 3.13, "mean_Å": 3.34}}, "charge_e": 1.84, "volume_Å³": 13.7, "moment_μB": 0.0}, "at_the_start": {"neighbours": {"N": {"count": 5, "shortest_Å": 2.1, "mean_Å": 2.45}, "Si": {"count": 2, "shortest_Å": 3.03, "mean_Å": 3.09}, "Ti": {"count": 7, "shortest_Å": 3.04, "mean_Å": 3.47}}, "charge_e": 2.0, "volume_Å³": 14.2, "moment_μB": 0.0, "atoms_near": "N 0.60 -2.01 0.08; N -1.91 -0.65 -1.23; N 1.43 1.75 0.72; N -0.51 0.80 2.18; N 2.75 -0.41 -1.17; Si -0.53 2.23 -1.98; Ti -0.54 2.62 1.44; Si -2.76 -1.51 -0.04; N -2.64 -0.98 1.58; Ti 2.54 -2.08 0.14; Ti 3.25 1.01 0.26; Ti 1.46 3.08 -0.66; Ti -2.43 0.76 2.37; Si 0.42 -3.36 -0.91; N -0.62 3.49 -0.54"}, "at_the_top": {"neighbours": {"N": {"count": 6, "shortest_Å": 2.09, "mean_Å": 2.52}, "Si": {"count": 1, "shortest_Å": 2.98, "mean_Å": 2.98}, "Ti": {"count": 6, "shortest_Å": 3.03, "mean_Å": 3.44}}, "charge_e": 2.08, "volume_Å³": 15.3, "moment_μB": 0.0, "atoms_near": "N 0.93 -1.47 -1.15; N -0.45 1.50 1.56; N -2.24 -0.41 0.41; N 1.46 2.14 -0.39; N -1.67 -0.11 -2.35; Si -2.56 -0.95 -1.19; N -0.64 -1.60 2.49; Ti -2.38 1.33 1.32; Ti -0.34 3.07 0.40; Ti 2.85 -1.51 -0.93; Si 0.68 -2.86 -2.04"}, "moving_most_across_the_top": "the guest", "at_the_end": {"neighbours": {"N": {"count": 5, "shortest_Å": 2.2, "mean_Å": 2.41}, "Ti": {"count": 9, "shortest_Å": 3.17, "mean_Å": 3.5}}, "charge_e": 2.07, "volume_Å³": 14.4, "moment_μB": 0.0}, "jump_Å": 2.42, "neighbours_left_behind": 9, "other_atoms_that_moved_over_1_Å": [], "band": [[0.0, 0.0], [0.0, 0.0], [0.2, 0.05], [0.1, 0.06], [0.3, 0.13], [0.7, 0.4], [1.2, 0.84], [1.9, 0.13], [2.2, -0.39], [2.4, -0.52], [2.4, -0.5]], "band's_warnings": ["neb_end_point"], "moved_with_spin": false, "rise_in_the_cell's_pressure_from_start_to_top_GPa": 0.66, "estimated_change_at_a_relaxed_volume_eV": {"barrier": -0.07}}, "notes_on_the_results": {"doubts": ["For the host's own atom: The motion across the top is chiefly that of other atoms, so the barrier of the hopping atom's own step may differ."]}}], "run_times": ["r²SCAN relaxations and elastic bands in our DFT code, for a hop into a vacancy, 4 runs (119 atoms): 31 to 42 s each on one H200.", "searches for lower electronic states, and single points in r²SCAN, PBEsol and RPBE, in our DFT code, 6 runs (119 to 120 atoms): 40 to 140 s each on one H200.", "a search for paths on the learned potential PET-MAD-S 1.6, 4 runs (119 atoms): 537 to 1,480 s each on 4 vCPUs (AMD EPYC).", "r²SCAN relaxations and elastic bands in our DFT code, for a hop into a vacancy, 4 runs (119 atoms): 29 to 36 s each on one H100.", "searches for lower electronic states, and single points in r²SCAN, PBEsol and RPBE, in our DFT code, 9 runs (119 to 120 atoms): 39 to 154 s each on one H100.", "r²SCAN relaxations in our DFT code, of a guest on the host's site, 4 runs (120 atoms): 124 to 145 s each on 8 vCPUs (AMD EPYC 9755).", "r²SCAN relaxation of an element's crystal in our DFT code, 2 runs (2 atoms): 12 to 22 s each on 8 vCPUs (AMD EPYC).", "PBEsol relaxation of an element's crystal in our DFT code, 2 runs (2 atoms): 8 to 14 s each on 8 vCPUs (AMD EPYC).", "RPBE relaxation of an element's crystal in our DFT code, 2 runs (2 atoms): 8 to 13 s each on 8 vCPUs (AMD EPYC)."]}